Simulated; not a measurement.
{"formula": "Nb3Sb3O13", "space_group": "Cm", "property": "spin–orbit splittings at the band edges", "method": {"name": "r²SCAN with spin–orbit coupling", "program": "dft", "known_error": "In our tests on 11 semiconductors with no atom heavier than tellurium, r²SCAN's split-off energies were typically 5% under the measured ones (in Carrier and Wei, arXiv:cond-mat/0403409), while its gaps are usually too narrow, and its spin splittings have had only one test against measurement (Sakano et al., arXiv:1205.3005)."}, "notes": ["The bands, and so the gap, were made self-consistent with spin–orbit coupling, with no atom moved.", "Coordinates of k are in the reciprocal axes of the conventional cell.", "The remaining notes are on the crystal's structure and ground state.", "In a wide-gap oxide of Ti, V, Nb, Ta, Mo or W, the gap in r²SCAN is typically 0 to 15% below the measured edge of absorption, by our tests."], "structure": {"cell": {"a": 13.012, "b": 7.399, "c": 7.472, "beta": 124.83}, "sites": [["Nb", "2a", 0, 0, 0], ["Nb", "4b", 0.2497, 0.2487, 0.5287], ["Sb", "2a", 1.0031, 0, 0.5086], ["Sb", "4b", 0.2533, 0.2625, 0.0884], ["O", "2a", 0.0632, 0, 0.8129], ["O", "2a", 0.3035, 0, 0.5558], ["O", "2a", 0.6778, 0, 0.9969], ["O", "2a", 0.7027, 0, 0.4576], ["O", "2a", 0.9487, 0, 0.1988], ["O", "4b", 0.1228, 0.1908, 0.565], ["O", "4b", 0.1414, 0.1891, 0.1838], ["O", "4b", 0.3707, 0.3137, 0.416], ["O", "4b", 0.3815, 0.3154, 0.8192]], "relaxed_in": "r²SCAN", "starting_structure": "a calculated one from the Materials Project"}, "values": {"r²SCAN_gap_without_the_coupling_eV": 3.15, "r²SCAN_gap_with_the_coupling_eV": 3.13, "valence_top_at": "zone-boundary point k = (1, 0, −0.5)", "conduction_bottom_at": "near k = (1, 0.08, 0)", "valence_spin_splitting_meV": 0, "valence_spin_splitting_coefficient_α_eV_Å": 0.1, "conduction_spin_splitting_meV": 18, "conduction_spin_splitting_coefficient_α_eV_Å": 0.14}, "ground_state": {"method": "r²SCAN", "program": "dft", "energy_above_hull_meV_per_atom": 30, "magnetic_order": "none"}, "notes_on_the_results": {"notes": ["Without the coupling, neither edge is a threefold level that lies clear of the other bands, so no split-off energy is given.", "Spins at the valence edge: the band's two branches lie within 1 meV of each other. Near the zone-boundary point k = (1, 0, −0.5) they part by 2αk, with a linear coefficient α of 0.10 eV Å along [0 1 0] and next to nothing across it. The spins keep mostly to one axis, roughly along [1 0 1]. Their component along it makes up 98% of their squared length, with each direction of k weighted by its splitting squared. Rashba's pattern makes up 57% of the spins' squared length, with the same weights.", "Spins at the conduction edge: the band's two branches lie 18 meV apart. The edge lies 0.071 Å⁻¹ from the zone-boundary point k = (1, 0, 0), where time reversal makes them meet, and 6.7 meV lower than the band there. Near that point they part by 2αk, with a linear coefficient α of 0.14 eV Å along [0 1 0], 0.10 roughly along [2 0 3], and next to nothing at right angles to both. The spins mix Rashba's pattern with Dresselhaus's. Their component along any one axis makes up at most 69% of their squared length, with each direction of k weighted by its splitting squared. But the spin–orbit field that splits the branches keeps less to one axis than the spins do, since they follow it more fully along some axes than along others. The field's share, which is the largest α² over the sum of α² along α's three principal axes, is 65%, and counts as the overall share. Rashba's pattern makes up 73% of the spins' squared length, with the same weights."]}, "run_times": {"this_property": ["r²SCAN+SOC single point with band energies (19 atoms, 3×3×3 k-mesh, with a search for the band edges over many further k-points): 62 s on 16 vCPUs (AMD EPYC)."]}}